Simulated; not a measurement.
{"formula": "LaY2SnC", "space_group": "P4/mmm", "property": "plasma frequency and Fermi velocity", "method": {"name": "r²SCAN", "program": "The DFT code and BoltzTraP2 26.3.1", "known_error": "In our tests on 28 metals, its plasma frequencies missed the measured ones by 13% in the median and were mostly too high, most of all in the magnets Fe and FeSn, at 1.7 and 2.6 times the measured."}, "notes": ["BoltzTraP2 interpolated the bands from 164 irreducible k-points. The sums over the Fermi surface are at 300 K, without spin–orbit coupling. The plasma frequency is Drude's, unscreened. All electrons are taken to have one mean free path λ, which isn't calculated. Correlations that make electrons heavier are left out."], "structure": {"cell": {"a": 4.934, "c": 5.178}, "sites": [["La", "1a", 0, 0, 0], ["Y", "2e", 0, 0.5, 0.5], ["Sn", "1c", 0.5, 0.5, 0], ["C", "1b", 0, 0, 0.5]], "relaxed_in": "r²SCAN", "starting_structure": "a calculated one from the Alexandria database"}, "values": {"plasma_frequency_eV": 3.08, "rms_fermi_velocity_1e5_m_per_s": 4.43, "resistivity_times_mean_free_path_1e-16_ohm_m2": 23.2, "lowest_plasma_frequency_eV": 2.91, "highest_plasma_frequency_eV": 3.16, "resistivity_times_mean_free_path_along_best_axis_1e-16_ohm_m2": 21.9, "resistivity_times_mean_free_path_along_worst_axis_1e-16_ohm_m2": 26.4}, "ground_state": {"method": "r²SCAN", "program": "dft", "energy_above_hull_meV_per_atom": 43, "magnetic_order": "none"}, "notes_on_the_results": {"notes": ["The plasma frequency is 3.16 eV in the ab plane and 2.91 along c, with a root mean square of 3.08. On their own k-mesh, these sums have 0.46 states per eV and atom at the Fermi level.", "The resistivity times λ is 21.9 × 10⁻¹⁶ Ω m² in the ab plane and 26.4 along c, with a harmonic mean of 23.2."]}, "run_times": {"this_property": ["r²SCAN single point with band energies, 3 runs (5 atoms, 320 k-points): from 10 s (bands at 70 k-points) to 21 s (bands at 320 k-points) on 4 vCPUs (AMD EPYC), summing to 42 s.", "BoltzTraP2, band interpolation and Boltzmann transport, 2 runs (5 atoms, 5 bands): 3 s (70 irreducible k-points) and 3 s (164 irreducible k-points) on 4 vCPUs (AMD EPYC).", "Together these used 3.2 vCPU-minutes."]}}